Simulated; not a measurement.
{"formula": "AgAl", "space_group": "Pmmn", "property": "Bader charges", "method": {"name": "r²SCAN, with Bader's analysis of the density", "program": "our DFT code", "known_error": "In our tests on over 100 crystals, our DFT code's and VASP's mean charges of an element differed by 0.01 e in the median, and by about 0.3 e at most, in perchlorates, where our DFT code's match a calculation with all the electrons."}, "notes": ["A Bader charge is not an oxidation state: in a salt it's usually smaller, and in an alloy it also counts how the atoms share the space.", "Our own script averages the atoms' charges, and gives any maximum of the density on a bond between two like atoms of a non-metal or metalloid to those atoms.", "Electrons between the atoms, as in an electride, count as an atom's unless the density has a maximum there."], "structure": {"origin_choice": 2, "cell": {"a": 2.902, "b": 4.719, "c": 4.765}, "sites": [["Ag", "2a", 0.25, 0.25, 0.1036], ["Al", "2b", 0.25, 0.75, 0.4061]], "relaxed_in": "r²SCAN", "starting_structure": "a calculated one from the Alexandria database"}, "values": {"mean_charges_e": {"Ag": -0.79, "Al": 0.79}, "mean_basin_volumes_Å3": {"Ag": 20.1, "Al": 12.6}}, "ground_state": {"method": "r²SCAN", "program": "our DFT code", "energy_above_hull_meV_per_atom": 0, "magnetic_order": "none"}, "run_times": {"this_property": ["Our DFT code, r²SCAN single point with Bader charges (4 atoms, 3,200 k-points): 19 s on 4 vCPUs (AMD EPYC)."]}}